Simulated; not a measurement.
{"formula": "TiPd6Tl", "space_group": "P4/mmm", "property": "optical response and colour of a metal", "method": {"name": "r²SCAN", "program": "dft", "known_error": "In our tests on 21 metals, its reflectance near 633 nm missed the measured one by 4 percentage points in the median, but by 19 to 28 in copper, TiN and AuAl₂, and in an earlier test by 38 in VN."}, "notes": ["The spectrum is that of independent particles, without local fields or spin–orbit coupling. The free electrons' damping isn't calculated, but taken as 0.1 eV. The transitions between bands are smeared by 0.1 eV, and their lifetimes, which would smooth peaks and dips, are left out.", "A reflectance is a flat surface's at normal incidence, and the colour is that of its mirror reflection in daylight. They and ε are means over polarisations. The film is free-standing and has that mean ε, and the sunlight is AM1.5G. The sphere is far smaller than the wavelength, and a value for a range is a mean over photon energy. The dip is the lowest clear local minimum from 390 to 750 nm, and its place is only rough.", "The lowest plasmon is taken as the first energy at which ε₁ rises through zero with an ε₂ under 2, or under 5 if that zero is sharp."], "structure": {"cell": {"a": 3.968, "c": 7.962}, "sites": [["Ti", "1a", 0, 0, 0], ["Pd", "1c", 0.5, 0.5, 0], ["Pd", "1d", 0.5, 0.5, 0.5], ["Pd", "4i", 0, 0.5, 0.2343], ["Tl", "1b", 0, 0, 0.5]], "relaxed_in": "r²SCAN", "starting_structure": "a calculated one from the Alexandria database"}, "values": {"unscreened_plasma_energy_of_free_electrons_eV": 3.36, "least_unscreened_plasma_energy_over_polarisations_eV": 2.72, "polarisation_of_plasmon_and_onset": "across c", "lowest_plasmon_eV": null, "interband_onset_eV": null, "reflectance_percent": {"450 nm": 65, "550 nm": 67, "633 nm": 63, "650 nm": 63}, "permittivity_at_633_nm": {"ε1": 4.0, "ε2": 40}, "dip_in_reflectance": {"wavelength_nm": 400, "reflectance_percent": 62}, "interband_ε2": {"0.5 eV": 28, "0.75 eV": 31, "1 eV": 39, "1.25 eV": 46, "1.5 eV": 40, "2 eV": 41, "3 eV": 17, "5 eV": 6.0}, "colour_CIELAB": {"L*": 85, "a*": -1, "b*": 1, "C*": 1}, "sunlight_absorbed_by_an_opaque_piece_percent": 37, "daylight_through_a_10_nm_film_percent": 11, "width_of_hyperbolic_range_eV": 0.0, "absorption_of_a_small_sphere_in_water_um2_per_um3": {"400 to 700 nm": 9.8, "700 to 1350 nm": 2.9}, "mean_interband_ε2_from_800_to_2500_nm": 37}, "ground_state": {"method": "r²SCAN", "program": "dft", "energy_above_hull_meV_per_atom": 0, "magnetic_order": "none"}, "notes_on_the_results": {"notes": ["The free electrons' plasma energy is 3.36 eV (3.6 across c and 2.7 along c). The plasmon is given for light polarised across c, where the crystal conducts best. That polarisation's ε₁ first rises through zero at 0.53 eV, but with an ε₂ of 32 that is too damped to count as a plasmon. That polarisation has no plasmon up to 24 eV.", "Up to 8 eV, the mean ε₂ of the transitions between bands has a local peak of 46 at 1.2 eV. For light polarised across c, the ε₂ of the transitions between bands is already over 1 at 0.3 eV, the lowest energy that is looked at, so no onset is given.", "At 633 nm, depending on the polarisation, it reflects 64% across c and 61% along c, a contrast of 4 points by the unrounded values.", "The absorption of a small sphere of it in water has no strong, clear peak between 0.5 and 5 eV, but rises to 86 μm² per μm³ by 5 eV. The sphere's plasmon needs ε₁ near −3.5 and a small ε₂.", "From 0.32 eV to 0.52 eV, ε₁ is negative for one polarisation and positive for another, and that is the widest of several such stretches. But to count as hyperbolic it has to be larger in size than ε₂ in both, and no such range is 0.05 eV wide. Within that stretch it comes nearest at 0.43 eV, where ε is −17 + 40i across c and 19 + 47i along c."]}, "run_times": {"this_property": ["r²SCAN single point with independent-particle optics (8 atoms, 486 k-points, 141 bands, k·p interpolation between the k-points): 2.3 min on 4 vCPUs (Intel Xeon)."]}}